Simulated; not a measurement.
{"formula": "GaTe", "space_group": "R-3m", "property": "lattice thermal conductivity", "of": {"temperature_K": 300}, "method": {"name": "the phonons' Boltzmann equation with three-phonon, four-phonon and isotope scattering, and wave-like tunnelling between branches, on forces from r²SCAN+rVV10", "program": "The DFT code, phono3py 4.13 and FourPhonon 1.3, with our own scripts for the force constants", "known_error": "In our test of r²SCAN+rVV10 near 300 K on 14 crystals of layers or chains, and none of molecules, it was typically a factor of 1.4 from the measured value, and mostly too high."}, "notes": ["The conductivity is a mean over directions, for the perfect lattice as it is at 0 K, whether or not that survives to this temperature.", "The force constants were fitted to the forces in 108 randomly displaced supercells, with Born charges found by perturbation theory with r²SCAN.", "Across weak bonds the value is the least sure: in three layered crystals, other random supercells moved it by 11 to 24%, and the ratio of the best direction to the worst by up to 37%.", "The strongest bonds set the cubic forces' share, which says little of a loosely held atom.", "The carriers' medians are weighted by the heat that each mode carries, and that of the free path needn't be the product of the other two. These medians follow whichever modes still carry the heat, so more scattering can raise them.", "The carriers' speed along a direction is only its part that way, and the figures that name no direction are of the mean.", "Branches are counted from the lowest at each wavevector.", "The phonons' mesh has 3,969 wavevectors, and a listed mode's share of the heat is that of all its equivalent wavevectors together. The modes nearest Γ also stand for the longer waves that the mesh misses, so their shares, and those of the lowest frequencies, depend on the mesh.", "The grains' walls are taken to scatter every phonon. The values by axis within one grain include tunnelling.", "Wavevectors q are in the reciprocal axes of the conventional cell.", "The values leave out spin–orbit coupling."], "caution": "Some of these results are doubtful; see the notes after them.", "structure": {"cell": {"a": 4.083, "c": 25.264}, "sites": [["Ga", "6c", 0, 0, 0.0478], ["Te", "6c", 0, 0, 0.2361]], "relaxed_in": "r²SCAN+rVV10", "starting_structure": "a guess, made by putting other elements into another crystal's structure, and relaxing or resizing it with learned potentials"}, "values": {"conductivity_W_per_m_K": 9.7, "conductivity_by_axis_W_per_m_K": {"a": 14, "b": 14, "c": 1.6}, "isotopically_pure_conductivity_W_per_m_K": 10, "conductivity_in_100_nm_grains_W_per_m_K": 5.0, "conductivity_by_axis_within_one_100_nm_grain_W_per_m_K": {"a": 7.1, "b": 7.1, "c": 0.68}, "frequency_below_which_heat_is_carried_in_100_nm_grains_cm-1": {"50%": 52, "90%": 85}, "percent_of_heat_by_the_lowest_three_branches_in_100_nm_grains": 63, "lattice_thermal_diffusivity_mm2_per_s": 7.5, "isochoric_heat_capacity_MJ_per_m3_K": 1.3, "heat_carriers": {"median_free_path_nm": 85, "median_speed_km_per_s": 1.8, "median_lifetime_ps": 45, "percent_of_heat_capacity_that_carries_half_the_heat": 2.8}, "heat_carriers_along_the_best_direction": {"median_speed_km_per_s": 1.5, "median_lifetime_ps": 44, "percent_of_heat_capacity_that_carries_half_the_heat": 1.9}, "heat_carriers_along_the_worst_direction": {"median_speed_km_per_s": 0.9, "median_lifetime_ps": 95, "percent_of_heat_capacity_that_carries_half_the_heat": 0.2}, "frequency_below_which_heat_is_carried_cm-1": {"50%": 42, "90%": 80}, "percent_of_heat_by_frequency_cm-1": {"0 to 10": 3, "10 to 20": 16, "20 to 30": 11, "30 to 40": 14, "40 to 50": 18, "50 to 60": 12, "60 to 70": 9, "70 to 80": 7, "80 to 90": 6, "over 90": 4}, "percent_of_heat_by_branch": {"1": 16, "2": 31, "3": 28, "4": 13, "5": 10, "6": 1, "7 to 12": 1}, "modes_that_carry_the_most_heat": [{"branch": 3, "at": "q = (1/21, 0, 0)", "equivalent_wavevectors": 6, "frequency_cm-1": 17, "speed_km_per_s": 3.7, "lifetime_ps": 300, "percent_of_heat": 4.3}, {"branch": 2, "at": "q = (1/21, 0, 0)", "equivalent_wavevectors": 6, "frequency_cm-1": 10, "speed_km_per_s": 2.1, "lifetime_ps": 420, "percent_of_heat": 2.0}, {"branch": 3, "at": "q = (0, 1/21, 1/3)", "equivalent_wavevectors": 6, "frequency_cm-1": 18, "speed_km_per_s": 3.3, "lifetime_ps": 160, "percent_of_heat": 1.6}, {"branch": 3, "at": "q = (1/21, 0, 1/3)", "equivalent_wavevectors": 6, "frequency_cm-1": 19, "speed_km_per_s": 3.3, "lifetime_ps": 130, "percent_of_heat": 1.3}, {"branch": 3, "at": "q = (1/21, 1/21, 1/3)", "equivalent_wavevectors": 12, "frequency_cm-1": 29, "speed_km_per_s": 3.2, "lifetime_ps": 82, "percent_of_heat": 1.3}, {"branch": 2, "at": "q = (1/21, 1/21, 1/3)", "equivalent_wavevectors": 12, "frequency_cm-1": 18, "speed_km_per_s": 2.2, "lifetime_ps": 130, "percent_of_heat": 1.0}, {"branch": 3, "at": "q = (1/21, 1/21, 0)", "equivalent_wavevectors": 6, "frequency_cm-1": 28, "speed_km_per_s": 3.3, "lifetime_ps": 110, "percent_of_heat": 1.0}, {"branch": 3, "at": "q = (2/21, 1/21, 0)", "equivalent_wavevectors": 12, "frequency_cm-1": 41, "speed_km_per_s": 2.8, "lifetime_ps": 87, "percent_of_heat": 0.9}], "heat_capacity_weighted_anharmonic_linewidth_percent_of_frequency": 0.7, "cubic_forces_at_classical_thermal_displacements_percent_of_harmonic": 18, "four_phonon_percent_of_heat_carrying_phonons_scattering": 11, "tunnelling_percent_of_conductivity": 0}, "measured": ["Measured on GaTe (C2/m): thermal conductivity 8 W/(m K) (single crystal, 300 K, laser flash)."], "ground_state": {"method": "r²SCAN+rVV10", "program": "dft", "energy_above_hull_meV_per_atom": 6, "magnetic_order": "none"}, "notes_on_the_results": {"notes": ["The conductivity would be 16% higher without four-phonon scattering, and 12% lower in the relaxation-time approximation.", "Our own correction for the longest sound waves, which phono3py's mesh samples poorly, gives 6% of the conductivity.", "By the fitted force constants, the lowest optical mode at Γ is 48 cm⁻¹, moving the atoms mostly perpendicular to c, with 65% of its kinetic energy on Te and 35% on Ga; and the lowest mode of the waves that double the cell, at q = (0, 0, 3/2), is 18 cm⁻¹, moving the atoms mostly perpendicular to c, with 64% of its kinetic energy on Te and 36% on Ga. Under 40 cm⁻¹ the fit can be off by tens of cm⁻¹, and can hide a weak instability. A mode can be low because its atoms are heavy, so these shares needn't show which atom is held most loosely.", "A separate calculation of its harmonic spectrum, by frozen waves, found no imaginary mode at its own wavevectors.", "The remaining notes are on the crystal's structure and ground state.", "The crystal lies 6 meV per atom above another structure of this formula, a measured one (COD 2107252) in space group C2/m.", "In r²SCAN+rVV10, a gap as narrow as this crystal's is often half the real one, or less."]}, "run_times": {"this_property": ["Drawing of randomly displaced supercells: 1 s on 4 vCPUs (AMD EPYC).", "r²SCAN+rVV10 single point, 112 runs: from 6 s (16 atoms, 36 k-points) to 44 s (32 atoms, 60 k-points) on 16 vCPUs (AMD EPYC), summing to 30 min.", "r²SCAN DFPT permittivity and Born charges with their ground state (4 atoms, 242 k-points, 512-point k-mesh for the density and further k-points of its own for the field's response): 1.9 min on 4 vCPUs (Intel Xeon).", "phono3py and FourPhonon, phonon Boltzmann transport with three-phonon scattering and randomly sampled four-phonon processes, after a fit of force constants to given forces (4 atoms, 3,969 three-phonon q-points): 6.4 min on 16 vCPUs (AMD EPYC).", "Together these used 9.8 vCPU-hours."]}}